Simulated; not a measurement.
{"formula": "Y3IrPd2Al3", "space_group": "P-62m", "property": "plasma frequency and Fermi velocity", "method": {"name": "r²SCAN", "program": "The DFT code and BoltzTraP2 26.3.1", "known_error": "In our tests on 28 metals, its plasma frequencies missed the measured ones by 13% in the median and were mostly too high, most of all in the magnets Fe and FeSn, at 1.7 and 2.6 times the measured."}, "notes": ["BoltzTraP2 interpolated the bands from 252 irreducible k-points. The sums over the Fermi surface are at 300 K, without spin–orbit coupling. The plasma frequency is Drude's, unscreened. All electrons are taken to have one mean free path λ, which isn't calculated. Correlations that make electrons heavier are left out."], "values": {"plasma_frequency_eV": 3.3, "rms_fermi_velocity_1e5_m_per_s": 3.93, "resistivity_times_mean_free_path_1e-16_ohm_m2": 18.4, "lowest_plasma_frequency_eV": 2.52, "highest_plasma_frequency_eV": 4.48, "resistivity_times_mean_free_path_along_best_axis_1e-16_ohm_m2": 10.3, "resistivity_times_mean_free_path_along_worst_axis_1e-16_ohm_m2": 30.3}, "structure": {"cell": {"a": 7.024, "c": 4.146}, "sites": [["Y", "3f", 0.412, 0, 0], ["Ir", "1a", 0, 0, 0], ["Pd", "2d", "1/3", "2/3", 0.5], ["Al", "3g", 0.7707, 0, 0.5]], "relaxed_in": "r²SCAN", "starting_structure": "a calculated one from the Open Quantum Materials Database"}, "ground_state": {"method": "r²SCAN", "program": "dft", "energy_above_hull_meV_per_atom": 8, "magnetic_order": "none"}, "notes_on_the_results": {"notes": ["The plasma frequency is 2.52 eV in the ab plane and 4.48 along c, with a root mean square of 3.30. On their own k-mesh, these sums have 0.53 states per eV and atom at the Fermi level.", "The resistivity times λ is 30.3 × 10⁻¹⁶ Ω m² in the ab plane and 10.3 along c, with a harmonic mean of 18.4."]}, "run_times": {"this_property": ["r²SCAN single point with band energies (9 atoms, 360 k-points, bands at 48 k-points): 21 s on 4 vCPUs (AMD EPYC).", "r²SCAN single point with band energies, 4 runs (9 atoms, 360 k-points): from 12 s (bands at 126 k-points) to 17 s (bands at 320 k-points) on 16 vCPUs (AMD EPYC), summing to 55 s.", "BoltzTraP2, band interpolation and Boltzmann transport, 3 runs (9 atoms, 7 bands): from 5 s (48 irreducible k-points) to 5 s (252 irreducible k-points) on 4 vCPUs (AMD EPYC), summing to 15 s.", "Together these used 17 vCPU-minutes."]}}